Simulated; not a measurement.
{"formula": "MgScGaS4", "space_group": "Pnma", "property": "core-level shift in X-ray photoemission", "of": {"line": "S 2p", "reference": "2H-TaS₂, in space group 194"}, "method": {"name": "r²SCAN without spin–orbit coupling, with a core electron taken out of one atom in a supercell of 56 atoms, and the valence electrons relaxed (ΔSCF). Our own script subtracts the reference crystal's result", "program": "VASP 6.6.1, with our DFT code and pydefect 0.10.1 for a charged supercell's images", "known_error": "In our tests on 31 lines of mostly covalent crystals with a gap and no oxygen or halogen, it missed the measured shifts by 0.3 eV on average, usually too high, and by about 0.9 in diamond, AlN and ZnS, while in ionic oxides most shifts were about 1 eV too high."}, "notes": ["The hole leaves the supercell charged. The screening part includes a correction of +0.33 eV for its periodic images, with the electrons' permittivity of 5.1 to 6.1 that our DFT code gives in r²SCAN.", "Counted from the valence band's top, as the known error's measurements of such crystals are too, a shift tells as much of that top as of the atom's charge. Counted from the Fermi level, as most spectra are, the line would lie higher by up to that top's real distance from the conduction band. The top is r²SCAN's, whose error differs between kinds of state, so a small shift between two crystals with unlike tops may be the functional's.", "The sites of S are numbered as the structure lists them, and a value without a site is the mean over its atoms.", "A positive shift is a higher binding energy than the reference's. The initial-state part is from the level's depth in the ground state, and the screening part is positive where the hole is screened less well than in the reference. Satellites, vibrations and surfaces are left out.", "The level's depth is from the crystal's own cell, and the screening part from two runs of the supercell with the same settings, with the hole and without. There the hole's atom is a species of its own, and the others may have softer PAW files.", "The reference was calculated at its measured structure.", "The remaining notes are on the crystal's structure and ground state.", "The gap in r²SCAN is typically 20 to 30% too narrow, by our tests."], "values": {"binding_energy_from_the_valence_band_top_eV": 160.44, "binding_energy_shift_eV": -0.37, "initial_state_part_eV": -1.18, "screening_part_eV": 0.81, "binding_energy_from_the_valence_band_top_by_site_eV": {"S1": 160.54, "S2": 160.64, "S3": 160.29}, "binding_energy_shift_by_site_eV": {"S1": -0.27, "S2": -0.17, "S3": -0.52}, "initial_state_part_by_site_eV": {"S1": -1.07, "S2": -1.0, "S3": -1.33}, "screening_part_by_site_eV": {"S1": 0.8, "S2": 0.83, "S3": 0.81}, "counted_from": "the valence band's top", "reference_counted_from": "the Fermi level"}, "structure": {"cell": {"a": 12.864, "b": 7.454, "c": 6.085}, "sites": [["Mg", "4c", 0.234, 0.25, 0.4941], ["Sc", "4a", 0, 0, 0], ["Ga", "4c", 0.4098, 0.25, 0.9093], ["S", "4c", 0.0731, 0.25, 0.7494], ["S", "4c", 0.4095, 0.25, 0.2781], ["S", "8d", 0.1657, 0.5101, 0.2437]], "relaxed_in": "r²SCAN", "starting_structure": "a calculated one from the Open Quantum Materials Database"}, "ground_state": {"method": "r²SCAN", "program": "our DFT code", "energy_above_hull_meV_per_atom": 0, "magnetic_order": "none"}, "run_times": {"this_property": ["Our DFT code, r²SCAN DFPT permittivity and Born charges with their ground state (28 atoms, 36 k-points, further k-points of its own for the field's response): 69 s on 16 vCPUs (AMD EPYC).", "pydefect, image-charge correction: 1 s on 4 vCPUs (AMD EPYC).", "Its runs, timed or not, include those on its reference."]}}